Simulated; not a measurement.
{"formula": "RbCdRhCl6", "space_group": "P312", "property": "refractive index and optical absorption", "method": {"name": "r²SCAN+rVV10 by independent particles, moved to HSE06's gap, without excitons, local fields, phonons or spin–orbit coupling", "program": "dft", "known_error": "In our tests on 54 crystals with direct gaps over 1.2 eV, it missed the refractive index measured below the gap by 3% on average, while Abbe numbers were about a quarter too high, and absorption near the edge was often only half the measured."}, "notes": ["If this gap lies between the filled and the empty d levels of Rh, excitations within that shell can absorb light far below it.", "The onsets share the error of HSE06's gap. In our tests on 13 compounds of Ru, Rh or Os without moments, to which it gave under 2.3 eV, HSE06's gap was always wider than the measured one, by 0.35 eV on average.", "The remaining notes are on the crystal's structure and ground state.", "In our tests on compounds of Rh, Ir, Pd, Pt or Au with oxygen or a halogen, the gap in r²SCAN+rVV10 was typically 30 to 50% narrower than HSE06's, which may itself be too wide."], "structure": {"cell": {"a": 6.466, "c": 7.169}, "sites": [["Rb", "1a", 0, 0, 0], ["Cd", "1d", "1/3", "2/3", 0.5], ["Rh", "1f", "2/3", "1/3", 0.5], ["Cl", "6l", 0.3787, 0.0325, 0.6916]], "relaxed_in": "r²SCAN+rVV10", "starting_structure": "a calculated one from the Alexandria database"}, "values": {"refractive_index_at_long_wavelengths": 1.8, "electronic_permittivity": 3.25, "refractive_index_at_589_nm": 1.85, "refractive_index_at_589_nm_by_polarisation": {"across c": 1.86, "along c": 1.82}, "birefringence_at_long_wavelengths": 0.034, "birefringence_at_589_nm": 0.041, "abbe_number": 24, "onset_of_direct_absorption_at_1_per_μm_eV": 3.71, "onset_above_band_gap_eV": 0.06, "onset_of_direct_absorption_at_10_per_μm_eV": 3.84, "direct_absorption_at_589_nm_per_μm": 0, "efficiency_of_an_ideal_solar_cell_0.5_μm_thick_by_direct_absorption_percent": 0.5}, "ground_state": {"method": "r²SCAN+rVV10", "program": "dft", "energy_above_hull_meV_per_atom": 37, "magnetic_order": "none"}, "notes_on_the_results": {"notes": ["Every transition is moved up by 1.36 eV, which makes the least direct gap 3.68 eV, as in HSE06. The band gap in HSE06 is 3.65 eV, and without phonons nothing is absorbed between the two.", "The transition across r²SCAN+rVV10's least direct gap, at L, is forbidden or nearly so: its Kane energy 2|p|²/m is under 0.01 eV. The first transition at that point whose mean Kane energy is 1 eV or more lies 1.89 eV higher.", "Up to 11 eV, the mean ε₂, smoothed by 0.1 eV, has 6 peaks, of which the lowest in energy and the most prominent are 0.74 at 3.9 eV, 4.4 at 5.6 eV, 6.5 at 6.7 eV and 2.5 at 8.1 eV."]}, "run_times": {"this_property": ["HSE06 single point with band energies (9 atoms, 4×4×4 k-mesh, bands at 2 k-points): 46 s on 16 vCPUs (Intel Xeon).", "r²SCAN+rVV10 single point with independent-particle optics (9 atoms, 81 k-points, 96 bands, k·p interpolation between the k-points): 55 s on 4 vCPUs (Intel Xeon).", "r²SCAN+rVV10 single point with independent-particle optics (9 atoms, 81 k-points, 1 k-point for the optics, 23 empty bands): 38 s on 4 vCPUs (Intel Xeon).", "Together these used 18 vCPU-minutes."]}}